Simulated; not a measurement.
{"formula": "RhSe6Cl3", "space_group": "R-3c", "property": "refractive index and optical absorption", "method": {"name": "r²SCAN+rVV10 by independent particles, moved to HSE06's gap, without excitons, local fields, phonons or spin–orbit coupling", "program": "dft", "known_error": "In our tests on 54 crystals with direct gaps over 1.2 eV, it missed the refractive index measured below the gap by 3% on average, while Abbe numbers were about a quarter too high, and absorption near the edge was often only half the measured."}, "notes": ["Local fields would lower the index and the absorption most for light polarised perpendicular to its chains.", "If this gap lies between the filled and the empty d levels of Rh, excitations within that shell can absorb light far below it.", "The onsets share the error of HSE06's gap. In our tests on 13 compounds of Ru, Rh or Os without moments, to which it gave under 2.3 eV, HSE06's gap was always wider than the measured one, by 0.35 eV on average.", "The remaining notes are on the crystal's structure and ground state.", "In our tests on compounds of Rh, Ir, Pd, Pt or Au with oxygen or a halogen, the gap in r²SCAN+rVV10 was typically 30 to 50% narrower than HSE06's, which may itself be too wide."], "caution": "Some of these results are doubtful; see the notes after them.", "structure": {"cell": {"a": 13.485, "c": 8.939}, "sites": [["Rh", "6a", 0, 0, 0.25], ["Se", "36f", 0.0781, 0.1709, 0.0846], ["Cl", "18e", 0.7345, 0, 0.25]], "relaxed_in": "r²SCAN+rVV10", "starting_structure": "a guess, made by putting other elements into another crystal's structure, and relaxing or resizing it with learned potentials"}, "values": {"refractive_index_at_long_wavelengths": 3.08, "electronic_permittivity": 9.48, "refractive_index_at_589_nm": 3.51, "refractive_index_at_589_nm_by_polarisation": {"across c": 3.42, "along c": 3.68}, "birefringence_at_long_wavelengths": 0.19, "birefringence_at_589_nm": 0.268, "abbe_number": null, "onset_of_direct_absorption_at_1_per_μm_eV": 2.75, "onset_above_band_gap_eV": 0.14, "onset_of_direct_absorption_at_10_per_μm_eV": 2.85, "direct_absorption_at_589_nm_per_μm": 0, "efficiency_of_an_ideal_solar_cell_0.5_μm_thick_by_direct_absorption_percent": 7.4}, "ground_state": {"method": "r²SCAN+rVV10", "program": "dft", "energy_above_hull_meV_per_atom": 0, "magnetic_order": "none"}, "notes_on_the_results": {"notes": ["Every transition is moved up by 0.58 eV, which makes the least direct gap 2.74 eV, as in HSE06. The band gap in HSE06 is 2.60 eV, and without phonons nothing is absorbed between the two.", "The transition across r²SCAN+rVV10's least direct gap, at Γ, is weak: its Kane energy 2|p|²/m is 0.30 eV, as a mean over polarisations (0.19 across c and 0.54 along c). Several states lie at each end, and the Kane energy is summed over those at one end. The first transition at that point whose mean Kane energy is 1 eV or more lies 0.68 eV higher.", "The polarisations' onsets lie close together: their spread, from where one reaches 1 per μm to where all do, is 0.02 eV.", "Up to 10 eV, the mean ε₂, smoothed by 0.1 eV, has peaks of 24 at 4.4 eV and 2.7 at 8.3 eV.", "The mean index rises by 0.4966 from 656 to 486 nm, for an Abbe number of 5.1, which doesn't count, since the crystal absorbs at or near those wavelengths.", "Sunlight (AM1.5G) offers 5.0 mA/cm² above the band gap of 2.60 eV, of which a film 500 nm thick on a mirror, with no reflection at its front, absorbs 3.5 by direct transitions. With only the radiative loss of a perfect absorber with that gap, a film's efficiency would be 7.4%.", "Spin–orbit coupling, which is left out, narrows the least direct gap by 0.20 eV, and may move the onsets by as much."]}, "run_times": {"this_property": ["HSE06 single point with band energies (20 atoms, 3×3×3 k-mesh, bands at 6 k-points): 92 s on 16 vCPUs (Intel Xeon).", "r²SCAN+rVV10 single point with independent-particle optics (20 atoms, 54 k-points, 231 bands, k·p interpolation between the k-points): 3.4 min on 4 vCPUs (Intel Xeon).", "r²SCAN+rVV10 single point with independent-particle optics (20 atoms, 54 k-points, 1 k-point for the optics, 44 empty bands): 85 s on 4 vCPUs (Intel Xeon).", "Together these used 44 vCPU-minutes."]}}